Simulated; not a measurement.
{"formula": "LaAu4As", "space_group": "F-43m", "property": "Mössbauer parameters", "of": {"nucleus": "197Au"}, "method": {"name": "r²SCAN", "program": "dft", "known_error": "Those of linear gold(I) were 11 to 38% too small, and those of square-planar gold(III) up to 1.9 mm/s off, most of all where the measured one is near zero."}, "notes": ["Spin–orbit coupling is left out, which can move the gradients at and beside Au. In our tests it moved some heavy elements' by next to nothing, and Bi's in Bi₂Se₃ by over half."], "caution": "The crystal's structure or ground state is in some doubt; see the notes after the results.", "structure": {"cell": {"a": 7.942}, "sites": [["La", "4a", 0, 0, 0], ["Au", "16e", 0.6247, 0.6247, 0.6247], ["As", "4c", 0.25, 0.25, 0.25]], "relaxed_in": "r²SCAN", "starting_structure": "a calculated one from the Alexandria database"}, "values": {"sites": {"Au": {"isomer_shift_mm_per_s": null, "quadrupole_splitting_mm_per_s": -2.77, "Vzz_1e21_V_per_m2": -26.1, "asymmetry": 0, "Vzz_axis": "along ⟨111⟩"}}}, "ground_state": {"method": "r²SCAN", "program": "dft", "energy_above_hull_meV_per_atom": 145, "magnetic_order": "none"}, "notes_on_the_results": {"notes": ["The parameters are for atoms at rest. Velocities are for the γ ray of 77.3 keV. The splitting has the sign of eQVzz, for the ground level's tabulated quadrupole moment Q of +547 mb (Stone, IAEA, INDC(NDS)-0833, 2021).", "At Au the isomer shift comes out as +1.78 mm/s.", "By Löwdin's projections in the DFT code, Au's d orbitals hold 9.68 electrons, and dxy + dx²−y² − (dxz + dyz)/2 − dz² is +0.01, with z along the axis of Vzz. These counts move charge from anions to cations, so they compare only between sites with like neighbours, and to about 0.03 electron. A positive imbalance makes Vzz more positive, but uneven p orbitals, which aren't counted, often outweigh it.", "The isomer shift is against a source in Pt, from the density at the nucleus by a straight line that is fitted to the measured shifts of 12 sites. It misses those by nearly a fifth of their range, so the shift isn't given as a value.", "The remaining notes are on the crystal's structure and ground state.", "The ground state's bands, in r²SCAN, touch or overlap only slightly, and that functional can close a real gap."]}, "run_times": {"this_property": ["r²SCAN single point with electric field gradients (6 atoms, 15×15×15 k-mesh): 72 s on 4 vCPUs (Intel Xeon).", "r²SCAN single point with electric field gradients on a coarser k-mesh as a check (6 atoms, 12×12×12 k-mesh): 29 s on 4 vCPUs (Intel Xeon).", "r²SCAN single point (6 atoms, 9×9×9 k-mesh): 16 s on 4 vCPUs (Intel Xeon).", "Together these used 7.8 vCPU-minutes."]}}